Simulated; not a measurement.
{"reaction": "MnCp(CO)2(PEt3) → MnCp(CO)(PEt3) + CO", "what": "Loss of CO from dicarbonyl(cyclopentadienyl)(triethylphosphine)manganese as a neutral molecule, in the gas", "ligands": {"Cp": "cyclopentadienyl", "CO": "carbonyl", "PEt3": "triethylphosphine"}, "about": "Each species is calculated as one uncharged molecule in vacuum, in its lowest form found, whatever its form in a real solid, liquid or vapour. Molecules are chosen to fill series, and some have never been made.", "series": ["Loss of CO from MnCp(CO)2Z (Z neutral) as a neutral molecule, in the gas"], "method": {"program": "The DFT code, in Gaussian basis sets, with all electrons and scalar relativity (X2C).", "structures": "Shapes, conformers and spins were searched with the learned potential OrbMol-v2. The lowest few of each spin were then relaxed in PBE0-D3(BJ), which also gave the harmonic vibrations. That used x2c-TZVPPall on C and H, and the energies' basis on other atoms.", "energies": "Single points on those structures, each with a search for lower electronic states, in x2c-TZVPPall (quadruple zeta from K on) with added diffuse functions, and with no counterpoise correction. Open shells are unrestricted, and so is a singlet where that lowers it. Each species has the spin that is lowest in ωB97M-V, which is the main method. ωB97M(2) is a double hybrid. Its second-order term can fail badly for a partly filled d shell, above all in the first row.", "thermal_terms": "An ideal gas at 1 bar, of rigid rotors with PBE0-D3(BJ)'s unscaled harmonic vibrations. The entropy of modes under about 100 cm⁻¹ is damped by Grimme's formula. Only one conformer counts, so entropies and free energies of floppy molecules are rough. All the methods share these terms, and the spin–orbit shift.", "charges_and_bond_orders": "Intrinsic charges and spin populations come from the DFT code's own form of intrinsic atomic orbitals, and bond orders are Wiberg–Mayer indices in similar orbitals.", "spin_orbit_coupling": "Only degenerate radicals' first-order lowering is counted, from their PBE0 orbitals, or for a free atom from the DFT code's built-in PBE atom."}, "check_against_measurements": "On 25 measured binding enthalpies of neutral ligands (mostly CO on transition metals, and amines and ethers on group 13), ωB97M-V is off by a mean of 13 kJ/mol (12%), and misses the marks that were set beforehand. Its changes between like molecules are 52% off, and 23 of the 27 clear ones have the right sign. The other methods' mean errors are PBE0-D3(BJ) 14% (a miss), r²SCAN-D4 17% (a miss), ωB97M(2) 27% (a miss), CCSD(T) 9.9% on 18. CCSD(T)'s leaves out 2 cases with a free Cu atom or opposed spins, withheld by a rule made after this check showed that such values can be far off.", "check_of_the_search": "Of 139 random reactions that were searched again, with 2.5 times the effort and other random starts, 0 of 263 species and 2 of 32 saddles came out over 4 kJ/mol lower. The largest fall in a barrier was 41 kJ/mol (13%). The reaction enthalpies moved by a mean of 0.1 kJ/mol (0.04%). That leaves out 1 whose repeat hadn't ended.", "doubts": ["Some of these results are doubtful; see the notes after them."], "products_less_reactants": {"enthalpy_at_298_K_kJ_per_mol": {"ωB97M-V": 175.2, "PBE0-D3(BJ)": 197.2, "r²SCAN-D4": 241.5, "ωB97M(2)": 320.8}, "agreement": "The 4 values agree on its sign. They span 146 kJ/mol, or 83% of ωB97M-V's.", "its_parts_kJ_per_mol": {"ωB97M-V electronic energy": 186.4, "spin–orbit shift": 0.0, "PBE0-D3(BJ) zero-point energy": -17.3, "heating to 298 K": 6.2}, "PBE0-D3(BJ)_entropy_at_298_K_J_per_mol_K": 198, "ωB97M-V_Gibbs_energy_at_1_bar_kJ_per_mol": {"298 K": 116, "500 K": 77, "700 K": 38}, "D3(BJ)_dispersion's_part_of_PBE0's_value_kJ_per_mol": 22.6}, "the_broken_bond_in_PBE0-D3(BJ)": {"ligand": "CO", "distances_Å": {"Mn–C": 1.754}, "bond_order": 1.11, "relaxed_force_constant_N_per_m": 364, "ligand's_intrinsic_charge_e": -0.21, "ligand's_Bader_charge_e": -0.34, "electronic_energy_to_part_the_unrelaxed_fragments_kJ_per_mol": 248, "their_relaxation_afterwards_kJ_per_mol": {"the rest": -34, "the ligand": -5}}, "ceilings_on_the_rate": {"method": "A rough ceiling, as no path was searched: the equilibrium constant, times the rate at which the two products would rejoin if every collision of hard spheres 5 Å across did so, and at most kT/h. A barrier to rejoining, a change of spin or the need to line up makes the real rate lower, perhaps by powers of ten. It's the forward rate alone, in the high-pressure limit, so a small molecule at a reactor's pressure can be far slower, and a surface far faster. The rates aren't checked against measurements, and an error of 10 kJ/mol changes one 8-fold at 300 °C. The methods share their entropies, whose error can be tenfold too, and isn't in the spread.", "200 °C": {"log10_of_the_rate_per_s": {"ωB97M-V": 0.8, "PBE0-D3(BJ)": -1.6, "r²SCAN-D4": -6.5, "ωB97M(2)": -15.3}, "spread_across_methods_in_powers_of_ten": 16.1, "in_ωB97M-V": {"set_by": "the products' parting", "ΔH_kJ_per_mol": 175, "log10_of_the_prefactor_of_exp(−ΔH/RT)_per_s": 20.2}}, "300 °C": {"log10_of_the_rate_per_s": {"ωB97M-V": 4.1, "PBE0-D3(BJ)": 2.1, "r²SCAN-D4": -1.9, "ωB97M(2)": -9.2}, "spread_across_methods_in_powers_of_ten": 13.3, "in_ωB97M-V": {"set_by": "the products' parting", "ΔH_kJ_per_mol": 175, "log10_of_the_prefactor_of_exp(−ΔH/RT)_per_s": 20.1}}, "400 °C": {"log10_of_the_rate_per_s": {"ωB97M-V": 6.4, "PBE0-D3(BJ)": 4.7, "r²SCAN-D4": 1.3, "ωB97M(2)": -4.9}, "spread_across_methods_in_powers_of_ten": 11.3, "in_ωB97M-V": {"set_by": "the products' parting", "ΔH_kJ_per_mol": 174, "log10_of_the_prefactor_of_exp(−ΔH/RT)_per_s": 19.9}}}, "species": [{"species": "MnCp(CO)2(PEt3)", "name": "dicarbonyl(cyclopentadienyl)(triethylphosphine)manganese", "formula": "C13H20MnO2P", "spin": "singlet", "spins_tried": ["singlet", "triplet", "quintet"], "starts_relaxed": {"by the learned potential": 54, "by DFT, until clearly higher": 8}, "in_PBE0-D3(BJ)": {"bonds_to_the_centre": [{"ligand": "Cp", "count": 1, "binds": "by 5 of its 5 possible donor atoms", "distances_Å": {"Mn–C": [2.116, 2.117, 2.136, 2.136, 2.137]}, "sum_of_those_bonds'_orders": 1.27, "ligand's_intrinsic_charge_e": -0.37}, {"ligand": "CO", "count": 2, "distances_Å": {"Mn–C": 1.754}, "bond_order": 1.11, "relaxed_force_constant_N_per_m": 364, "ligand's_intrinsic_charge_e": -0.21}, {"ligand": "PEt3", "count": 1, "distances_Å": {"Mn–P": 2.199}, "bond_order": 0.64, "relaxed_force_constant_N_per_m": 189, "ligand's_intrinsic_charge_e": 0.33}], "angles_degrees": {"C–Mn–C": [92], "C–Mn–Cp": [125], "C–Mn–P": [91], "Cp–Mn–P": [124]}, "centre's_charge_e": {"intrinsic": 0.46, "Bader": 0.82}, "dipole_moment_D": 4.24, "highest_filled_level_eV": -5.8, "orbital_gap_eV": 5.41, "zero_point_energy_kJ_per_mol": 801.4, "entropy_at_298_K_J_per_mol_K": 591, "strongest_harmonic_infrared_bands_[cm⁻¹,km/mol]": [[661, 122], [765, 101], [1994, 935], [2044, 816], [3055, 108]], "atoms_Å": "Mn 0.000 0.000 0.000; C -1.164 -1.520 0.951; C -0.249 -2.121 0.055; C 1.062 -1.766 0.482; C 0.947 -0.958 1.633; C -0.437 -0.805 1.930; H -2.238 -1.608 0.905; H -0.498 -2.741 -0.790; H 1.983 -2.059 0.005; H 1.765 -0.528 2.187; H -0.854 -0.251 2.756; C 0.563 1.584 0.501; O 0.957 2.609 0.856; C 0.810 0.146 -1.549; O 1.369 0.214 -2.557; C -2.657 2.475 1.335; C -3.121 1.396 0.372; P -1.837 0.873 -0.836; C -2.840 -0.218 -1.923; C -2.111 -0.680 -3.173; C -1.589 2.375 -1.861; C -2.826 3.019 -2.462; H -1.781 2.151 1.897; H -2.384 3.393 0.810; H -3.445 2.725 2.047; H -3.408 0.496 0.922; H -4.008 1.719 -0.179; H -3.767 0.301 -2.181; H -3.125 -1.079 -1.311; H -2.739 -1.349 -3.764; H -1.193 -1.211 -2.920; H -1.834 0.161 -3.811; H -1.051 3.084 -1.226; H -0.881 2.089 -2.642; H -3.528 3.349 -1.695; H -2.551 3.898 -3.048; H -3.357 2.338 -3.129"}}, {"species": "MnCp(CO)(PEt3)", "name": "carbonyl(cyclopentadienyl)(triethylphosphine)manganese", "formula": "C12H20MnOP", "spin": "triplet", "⟨S²⟩_in_ωB97M-V": 2.066, "spins_tried": ["singlet", "triplet", "quintet"], "electronic_energies_of_other_low_spins_over_this_one_kJ_per_mol": {"broken-symmetry singlet (a mixture of spins, with ⟨S²⟩ = 0.72 in ωB97M-V)": {"ωB97M-V": 36.9, "PBE0-D3(BJ)": 39.9, "r²SCAN-D4": 23.7, "ωB97M(2)": 13.4}}, "starts_relaxed": {"by the learned potential": 130, "by DFT, until clearly higher": 8}, "in_PBE0-D3(BJ)": {"bonds_to_the_centre": [{"ligand": "Cp", "count": 1, "binds": "by 5 of its 5 possible donor atoms", "distances_Å": {"Mn–C": [2.16, 2.165, 2.182, 2.195, 2.212]}, "sum_of_those_bonds'_orders": 1.03, "ligand's_intrinsic_charge_e": -0.56}, {"ligand": "CO", "count": 1, "distances_Å": {"Mn–C": 1.755}, "bond_order": 1.28, "relaxed_force_constant_N_per_m": 348, "ligand's_intrinsic_charge_e": -0.35}, {"ligand": "PEt3", "count": 1, "distances_Å": {"Mn–P": 2.271}, "bond_order": 0.58, "relaxed_force_constant_N_per_m": 150, "ligand's_intrinsic_charge_e": 0.24}], "angles_degrees": {"C–Mn–Cp": [130], "C–Mn–P": [93], "Cp–Mn–P": [137]}, "centre's_charge_e": {"intrinsic": 0.66, "Bader": 0.85}, "centre's_intrinsic_spin_population": 2.23, "dipole_moment_D": 4.9, "highest_filled_level_eV": -4.63, "orbital_gap_eV": 3.56, "zero_point_energy_kJ_per_mol": 770.6, "entropy_at_298_K_J_per_mol_K": 591, "strongest_harmonic_infrared_bands_[cm⁻¹,km/mol]": [[770, 59], [809, 68], [1957, 1249], [3047, 56], [3123, 102]], "atoms_Å": "Mn 0.000 0.000 0.000; C 1.082 -0.283 1.874; C 0.083 0.700 2.042; C -1.183 0.074 1.812; C -0.949 -1.287 1.528; C 0.449 -1.507 1.531; H 2.147 -0.130 1.968; H 0.235 1.732 2.314; H -2.145 0.557 1.878; H -1.703 -2.023 1.293; H 0.945 -2.448 1.352; C -0.701 1.370 -0.844; O -1.175 2.288 -1.377; C 2.699 -2.834 -2.993; C 2.003 -2.332 -1.739; P 0.986 -0.806 -1.881; C 2.103 0.404 -2.681; C 3.231 0.852 -1.764; C -0.206 -1.185 -3.219; C -1.255 -2.201 -2.798; H 3.409 -2.103 -3.381; H 3.255 -3.750 -2.784; H 1.987 -3.061 -3.788; H 2.727 -2.130 -0.945; H 1.332 -3.093 -1.332; H 2.491 -0.014 -3.613; H 1.470 1.254 -2.946; H 3.842 1.618 -2.244; H 2.832 1.270 -0.838; H 3.890 0.022 -1.500; H 0.334 -1.516 -4.109; H -0.680 -0.231 -3.464; H -1.986 -2.358 -3.592; H -1.790 -1.859 -1.910; H -0.808 -3.170 -2.566"}}, {"species": "CO", "name": "carbon monoxide", "formula": "CO", "smiles": "[C-]#[O+]", "spin": "singlet"}], "notes_on_the_results": {"doubts": ["Without the double hybrid the functionals' values of the reaction energy still span 66 kJ/mol, and no CCSD(T) decides between them.", "The reaction energy by ωB97M(2) lies 79 kJ/mol outside the range of ωB97M-V, PBE0-D3(BJ) and r²SCAN-D4. Either side may be wrong, as where one determinant describes a species badly."]}, "run_times": ["search over shapes, conformers and spins, with the learned potential OrbMol-v2, 3 runs (2 to 37 atoms): 11 to 1,063 s each on 4 vCPUs (AMD EPYC, Intel Xeon).", "PBE0-D3(BJ) relaxations and vibrations, in the DFT code, 2 runs (35 to 37 atoms): 2,827 to 7,125 s each on 16 vCPUs (AMD EPYC).", "single points in four functionals, with PBE0's charges and bond orders, in the DFT code, 3 runs (35 to 37 atoms): 680 to 1,302 s each on 16 vCPUs (AMD EPYC).", "PBE0-D3(BJ) relaxations and vibrations, in the DFT code (2 atoms): 6 s on 4 vCPUs (AMD EPYC).", "single points in four functionals, with PBE0's charges and bond orders, in the DFT code (2 atoms): 9 s on 4 vCPUs (AMD EPYC).", "PBE0-D3(BJ) single points of the two unrelaxed fragments, in the DFT code (35 atoms): 33 s on 16 vCPUs (AMD EPYC)."]}